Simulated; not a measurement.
{"formula": "ThOSe", "space_group": "P4/nmm", "property": "relaxed structure and ground state", "method": {"name": "r²SCANh", "program": "dft", "in_general": "The crystal is relaxed with density functional theory in a plane-wave PAW code, using r²SCANh, a hybrid of r²SCAN with a tenth of exact exchange, with spin. DFT starts from a learned potential's guess (PET-MAD or PET-OMat) where that lies near the starting structure, and from the starting structure too where the guess goes far. A few collinear magnetic orders are tried wherever a moment survives, and the relaxation keeps the starting symmetry unless such an order lowers it. All this is at 0 K, for perfectly ordered crystals, without zero-point energy, spin–orbit coupling, a Hubbard U or long-range dispersion forces. Here r²SCAN relaxes each crystal first and searches its magnetic orders. r²SCANh then relaxes it again on a coarser k-mesh, and its energy is corrected to the usual mesh by the change that r²SCAN shows between the two. That leaves an error of about 2 meV per atom in an insulator, and up to 20 in a metal. Where both functionals give a crystal no moments and a gap of over 0.15 eV, and r²SCAN shows that the coarser mesh displaces its structure, that is corrected in the same way."}, "notes": ["Thorium has no stable isotope, so this crystal is radioactive."], "structure": {"origin_choice": 2, "cell": {"a": 4.032, "c": 7.061}, "sites": [["Th", "2c", 0.25, 0.25, 0.1877], ["O", "2a", 0.75, 0.25, 0], ["Se", "2c", 0.25, 0.25, 0.6383]], "relaxed_in": "r²SCANh", "starting_structure": "a measured one from the Crystallography Open Database", "before_relaxation": {"space_group": "P4/nmm", "origin_choice": 2, "cell": {"a": 4.018, "c": 7.02}, "sites": [["Th", "2c", 0.25, 0.25, 0.1896], ["O", "2a", 0.75, 0.25, 0], ["Se", "2c", 0.25, 0.25, 0.6367]]}}, "values": {"volume_Å3_per_atom": 19.13, "density_g_per_cm3": 9.46, "formation_energy_eV_per_atom": -3.283, "band_gap_eV": 1.76, "least_direct_gap_eV": 1.76, "magnetic_order": "none"}, "measured": ["Measured at 100 K: a = 4.018 Å and c = 7.020 Å (Koscielski et al., Inorganic Chemistry, 2012; COD 4329800). The relaxed volume is 1.3% larger. In the measured cell, the relaxed fractional coordinates put every atom within 0.02 Å of its measured place."], "notes_on_the_results": {"notes": ["Relaxed ThOSe: space group P4/nmm, 6 atoms in the primitive cell, 19.13 Å³ per atom, 9.46 g/cm³", "Neighbours: Th has 4 O at 2.41 Å and 5 Se (4 at 3.10 and 1 at 3.18 Å) [1 more Se at 3.88 Å]. O has 4 Th at 2.41 Å. Se has 5 Th (4 at 3.10 and 1 at 3.18 Å). The shortest Th–Th distance is 3.89 Å.", "Formation energy: −3.283 eV per atom, from fcc Th (space group Fm-3m), O₂ molecules and trigonal Se (space group P3_121).", "Magnetism: no moments.", "r²SCAN had relaxed the crystal to 19.22 Å³ per atom.", "Band gap (r²SCANh): 1.76 eV, direct, at Γ. On this structure r²SCAN's gap is 1.22 eV, and direct."]}, "run_times": {"this_calculation": ["r²SCAN single point, 4 runs (6 atoms): from 4 s (75 k-points) to 10 s (384 k-points) on 4 vCPUs (AMD EPYC), summing to 25 s.", "r²SCAN relaxation (6 atoms, 72 k-points, 7 steps): 9 s on 4 vCPUs (AMD EPYC).", "r²SCANh relaxation (6 atoms, 75 k-points, 5 steps): 28 s on 16 vCPUs (Intel Xeon).", "r²SCAN single point with band energies, 2 runs (6 atoms, 72 k-points): 5 s (bands at 63 k-points) and 5 s (bands at 3 k-points) on 4 vCPUs.", "r²SCANh single point (6 atoms, 128 k-points): 15 s on 16 vCPUs (AMD EPYC).", "Together these used 14 vCPU-minutes."]}}